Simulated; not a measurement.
{"property": "binding of a point defect to a dislocation", "host": "SiC", "host_structure": "4H", "dislocation": "threading edge (a-type) dislocation", "burgers_vector": "1/3⟨11-20⟩, 3.08 Å long", "line": "[0001]", "glide_plane": "{1-100}", "form": "a bonding from a further search", "defect": "Ge in place of Si", "series": ["Substitutes for Si, and its vacancy, at the threading edge (a-type) dislocation in 4H-SiC, by defect", "Ge in place of Si at the dislocations of 4H-SiC, by dislocation"], "definition": "The defect's energy in the perfect crystal less that at its best place found at the core, each over the same cell without it, so that a positive value means attraction. The defect is defined by the atoms added and removed, and may take any shape. The main value has the Fermi level at the middle of each method's own gap, and on each side the charge that HSE06 makes stable there, among those found. The cores' own bands keep their filling.", "cell": "A periodic cell of 480 atoms, 10.1 Å long along the line, has two straight dislocations of opposite sign. Each lies 14 Å from the nearest other, and the cell was strained to cancel its mean stress, except along the line. One dislocation takes the defect.", "method": "Plane-wave PAW DFT in our DFT code, at 0 K, with no vibrations or spin–orbit coupling. Every run has a cutoff of 330 eV (the middle of its fade, and below the program's default for many elements) and Gaussian smearing of 0.01 eV. r²SCAN relaxed the structures, at its own lattice. The values in HSE06 and a dielectric-dependent r²SCAN hybrid (15.1% exact exchange, which is 1/ε∞ in r²SCAN) are single points on those. Each supercell's energy follows our DFT code's search for lower electronic states, magnetic ones included. The reference is a perfect supercell of 480 atoms with the same length along the line. Forces are under 0.02 eV/Å, at the k-point (¼, ¼, ¼). Charged cells have Kumagai and Oba's correction, with r²SCAN's static permittivity (a mean of 10.0), and the two cells are aligned by the potential at the atoms farthest from the cores. A charge counts only where our own test finds its carriers bound to the defect, and not spread through the cell or along a core. A carrier that only a hybrid's own relaxation would trap is missed.", "search": "At the core the learned potential PET-MAD made 74 relaxations, from unlike sites and from random leaps. At each charge of the main search another learned potential relaxed 54 starts. DFT relaxed 22 structures: the lowest of those and some sites picked for their strain or bonding, and at other charges its own lowest and some with a bond opened. The perfect crystal was searched likewise, with 6 in DFT.", "known_errors": "This kind of calculation missed its small check against measurements. In Si, r²SCAN binds neutral O 44% and neutral B 90% more strongly than measured, and neutral Au 53% more weakly, though measurements average over sites. A weaker check of sites, mostly against images of nitride alloys, passed with 9 of 10: in eight cases in GaN, AlN and diamond (four from one experiment) r²SCAN puts the solute on the observed side of the core, as its size alone would, and in GaN it picks the dislocation that gathers more Al, but not the one that gathers more Mg. Binding energies in other hosts, and the charge levels, are unchecked. In 15 repeats, a cell with 1.8 times the atoms changed r²SCAN's binding by 0.025 eV (3%) on average, and by up to 0.08 eV (20%) for a charged dopant in GaAs. In 5, a longer line changed it by 0.016 eV (1%) on average. In 29 random cases, two searches from different seeds, one twice as wide and neither with exchanges of atoms, gave main values within 0.05 eV in 25. For a vacancy and an interstitial in SiC they differed by 0.6 and 0.7 eV (19 and 66%). In 6 cases the energy at some charge differed by over 0.1 eV, so the other charges and the levels are less sure. On 67 bindings in 14 semiconductors, r²SCAN in VASP differed by 0.024 eV (2%) on average, and at most by 0.18 eV (43%), for Cu in InP. That leaves out five in which VASP ended in another spin state, and those in which it gave no value. In 58 tests of r²SCAN, PBEsol and RPBE on small cells, these settings gave forces within 0.5% of those at 600 eV with the default cores.", "doubts": ["Some of these results are doubtful; see the notes after them."], "charge": {"at_the_core": 0, "in_the_perfect_crystal": 0}, "binding_energy_eV": {"HSE06": 0.6, "dielectric-dependent r²SCAN hybrid": 0.51}, "charge_levels": {"about": "Transitions between the charges that count, in eV above the perfect crystal's valence edge, so with no shallow, hydrogen-like ones. HSE06 has only the charges that r²SCAN makes stable in or near its gap, at the core or in the crystal. The core's are given only within the window in which the clean core stays neutral, as judged by the clean array's bands and by opening or forming a bond to trap two carriers, with like trials of one. Here it's narrowed by a deeper trap, which separate runs found by relaxing a guest's charged form without the guest.", "r²SCAN": {"crystal's_gap": 2.61, "in_the_perfect_crystal": "none found", "window": [1.22], "at_the_core": {"+1/0": 0.76, "0/−1": 1.12}}, "HSE06": {"crystal's_gap": 3.14, "in_the_perfect_crystal": "none found", "window": [0.97, 1.71], "at_the_core": {"+1/0": 1.06, "0/−1": 1.61}, "binding_eV_with_the_Fermi_level_at_the_window's_ends": [0.7]}}, "structures_in_r²SCAN": {"about": "Of the main states. Atoms are given in Å from the guest, with z along the line, and at the core y normal to {1-100}. The crystal's nearest neighbours are 1.89 Å apart. A Löwdin charge depends on its basis, and suits only a comparison of the two places.", "clean_core": {"period_ang": 10.08, "in_10.08_ang_of_line": {"rings_of_3_4_5_or_7_atoms": {"4": 1, "5": 2, "7": 2}, "atoms_without_their_four_usual_neighbours": {"C bonded to 1 C and 3 Si": 2, "C bonded to 3 Si": 3, "Si bonded to 3 C": 3, "Si bonded to 3 C and 1 Si": 2}}, "shortest_and_longest_bonds_ang": {"Si–C": [1.74, 2.07], "Si–Si": [2.21, 2.21], "C–C": [1.63, 1.63]}, "least_and_greatest_bond_angle_deg": [81, 135]}, "at_the_core": {"ang_from_the_core's_middle": 0.9, "side": "away from the extra half-plane (stretched)", "clean_site's_Voronoi_volume_percent_over_the_crystal's": 36.3, "clean_site's_neighbours": {"C": 3}, "electron's_potential_energy_at_the_clean_site_over_the_far_atoms'_eV": -0.25, "nearest_atoms": "3 C at 1.96–2.28 Å", "ang_off_its_site": 0.59, "host_atoms_that_moved_over_0.3_bonds": 1, "Lowdin_charge_e": 0.7, "moment_added_to_the_cell_muB": 0.0, "atoms": ["Ge 0.00 0.00 0.00", "C 0.04 -0.06 1.96", "C -0.05 -1.94 -0.71", "C 2.03 0.78 -0.69", "C -2.26 0.81 -0.69", "Si -0.17 2.95 0.02", "Si -0.04 -1.90 2.48", "Si -0.06 -1.90 -2.60", "Si 2.00 0.75 2.44", "Si 1.56 -2.86 -0.06", "Si 1.96 0.75 -2.56", "Si -1.66 -2.87 -0.06", "C -0.16 2.83 1.74"]}, "in_the_perfect_crystal": {"nearest_atoms": "4 C at 1.96 Å", "ang_off_its_site": 0.0, "host_atoms_that_moved_over_0.3_bonds": 0, "Lowdin_charge_e": 0.89, "moment_added_to_the_cell_muB": 0.0, "relaxation_volume_from_the_cell's_pressure_ang3": 3.0, "atoms": ["Ge 0.00 0.00 0.00", "C -1.60 -0.92 -0.65", "C 0.00 1.84 -0.65", "C 1.60 -0.92 -0.65", "C 0.00 0.00 1.96", "Si -3.09 0.00 0.00", "Si -1.55 -2.68 0.00", "Si 1.54 2.68 0.00", "Si -1.54 2.68 0.00", "Si 3.09 0.00 0.00", "Si 1.55 -2.68 0.00", "Si 0.00 1.78 2.53", "Si 1.55 -0.89 2.53", "Si -1.55 -0.89 2.53", "Si 0.00 1.79 -2.53", "Si -1.55 -0.89 -2.53", "Si 1.55 -0.89 -2.53"]}}, "notes_on_the_results": {"doubts": ["In r²SCAN the clean cell would itself take up charge at that Fermi level, so the neutral line isn't the true reference there.", "The cell's two cores are bonded differently, and the defect's has more dangling bonds than the other, so a better rebuilt core would probably bind less."]}, "run_times": ["r²SCAN relaxation of the host alone in the dipole's cell, with a search for lower electronic states, in our DFT code (480 atoms): 604 s on 16 vCPUs (AMD EPYC).", "a search of a defect's sites and shapes, with the learned potential PET-MAD, 2 runs (480 atoms): 175 to 239 s each on 16 vCPUs (Intel Xeon).", "r²SCAN relaxation of the defect in the dipole's cell, with a search for lower electronic states, in our DFT code, 22 runs (480 atoms): 20 to 63 s each on one H100.", "relaxations with a learned potential, and not DFT, 8 runs (480 atoms): 5 to 14 s each on one shared H100.", "r²SCAN relaxation of the host after the guest has left, in the dipole's cell, with a search for lower electronic states, in our DFT code, 2 runs (480 atoms): 23 to 26 s each on one H100.", "HSE06 single point of the defect in the dipole's cell, with a search for lower electronic states, in our DFT code, 6 runs (480 atoms): 24 to 35 s each on one H100.", "HSE06 single point of the host alone in the dipole's cell, with a search for lower electronic states, in our DFT code (480 atoms): 24 s on one H200.", "r²SCAN relaxation of carriers that the clean core traps, in the dipole's cell, with a search for lower electronic states, in our DFT code, 13 runs (480 atoms): 650 to 3,974 s each on 16 vCPUs (AMD EPYC, Intel Xeon).", "HSE06 single point of carriers that the clean core traps, in the dipole's cell, with a search for lower electronic states, in our DFT code, 2 runs (480 atoms): 26 to 27 s each on one H200.", "HSE06 single point of carriers that the clean core traps, in the dipole's cell, with a search for lower electronic states, in our DFT code, 4 runs (480 atoms): 965 to 1,802 s each on 16 vCPUs (AMD EPYC, AMD EPYC 9755, Intel Xeon).", "r²SCAN relaxation of the host after the guest has left, in the dipole's cell, with a search for lower electronic states, in our DFT code (480 atoms): 831 s on 16 vCPUs (Intel Xeon).", "dielectric-dependent r²SCAN hybrid single point of the defect in the dipole's cell, with a search for lower electronic states, in our DFT code (480 atoms): 30 s on one H100.", "dielectric-dependent r²SCAN hybrid single point of the host alone in the dipole's cell, with a search for lower electronic states, in our DFT code (480 atoms): 31 s on one H200.", "r²SCAN relaxation of the host alone in the perfect supercell, with a search for lower electronic states, in our DFT code (480 atoms): 204 s on 16 vCPUs (AMD EPYC).", "r²SCAN relaxation of the defect in the perfect supercell, with a search for lower electronic states, in our DFT code, 6 runs (480 atoms): 15 to 25 s each on one H100.", "HSE06 single point of the defect in the perfect supercell, with a search for lower electronic states, in our DFT code (480 atoms): 24 s on one H100.", "HSE06 single point of the host alone in the perfect supercell, with a search for lower electronic states, in our DFT code (480 atoms): 27 s on one H100.", "dielectric-dependent r²SCAN hybrid single point of the defect in the perfect supercell, with a search for lower electronic states, in our DFT code (480 atoms): 31 s on one H100.", "dielectric-dependent r²SCAN hybrid single point of the host alone in the perfect supercell, with a search for lower electronic states, in our DFT code (480 atoms): 33 s on one H100."]}